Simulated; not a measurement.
{"formula": "TlErSe2", "space_group": "R-3m", "property": "dielectric response", "method": {"name": "r²SCAN perturbation theory for the field, and r²SCAN+rVV10 finite displacements for the vibrations, at 0 K", "program": "our DFT code", "known_error": "In our tests against measurements, in r²SCAN, electronic permittivities of main-group and closed-shell compounds were typically 4% too high (65 crystals), and static ones from 20 to 40 were 16% off (20, mostly measured at room temperature), but no tested crystal had 4f in the core without being an oxide."}, "notes": ["In our tests on crystals that have gaps under 1.5 eV and no Pb or Bi, the electronic permittivity was up to 40% off.", "The indices and the reflectance, at normal incidence, hold well below the gap and above the vibrations, and the polarisability is by Clausius and Mossotti's relation. A single permittivity is a mean over directions, and the single index and the reflectance follow from the mean electronic permittivity. The principal indices are listed lowest first, and the birefringence is their spread.", "Tensors have x along a and y in the plane of a and b, and a Born tensor is that of the atom at its site's listed position, with a row for each direction of the field.", "The listed frequencies are harmonic, at Γ and transverse, with each degenerate set given once. Stability away from Γ wasn't calculated.", "The values leave out spin–orbit coupling.", "The remaining notes are on the crystal's structure and ground state.", "Er is calculated as trivalent, with its 4f electrons held in the core, so their moment and levels are left out. Its PAW file is pslibrary's, regenerated with an added f projector that was set by agreement with VASP.", "The gap in r²SCAN+rVV10 is typically 20 to 30% too narrow, by our tests.", "With spin–orbit coupling a gap in r²SCAN+rVV10 is usually too narrow, so it needn't be nearer the real one than the gap without.", "The ground state's values with spin–orbit coupling are our DFT code's without it, plus the changes that VASP finds in r²SCAN, since our DFT code can't add it with our PAW files that hold 4f electrons in the core."], "caution": "The crystal's structure or ground state is in some doubt; see the notes after the results.", "values": {"static_permittivity": 21.0, "electronic_permittivity": 7.45, "ionic_permittivity": 13.5, "refractive_index": 2.73, "principal_refractive_indices": [2.68, 2.68, 2.825], "birefringence": 0.145, "reflectance_below_the_gap": 0.215, "electronic_polarisability_Å3_per_formula_unit": 18.2, "static_permittivity_tensor": [[18.8, 0, 0], [0, 18.8, 0], [0, 0, 25.4]], "electronic_permittivity_tensor": [[7.18, 0, 0], [0, 7.18, 0], [0, 0, 7.98]], "born_charges_e": [{"site": "Tl", "mean": 2.21, "tensor": [[1.68, 0, 0], [0, 1.68, 0], [0, 0, 3.25]]}, {"site": "Er", "mean": 3.71, "tensor": [[4.19, 0, 0], [0, 4.19, 0], [0, 0, 2.77]]}, {"site": "Se", "mean": -2.96, "tensor": [[-2.94, 0, 0], [0, -2.94, 0], [0, 0, -3.01]]}], "infrared_active_frequencies_cm-1": [44, 67, 127, 166], "permittivity_that_each_adds": [1.8, 4.83, 5.93, 0.96], "other_optical_frequencies_cm-1": [134, 169], "highest_polar_longitudinal_frequency_cm-1": 201}, "structure": {"cell": {"a": 4.091, "c": 23.101}, "sites": [["Tl", "3a", 0, 0, 0], ["Er", "3b", 0, 0, 0.5], ["Se", "6c", 0, 0, 0.2346]], "relaxed_in": "r²SCAN+rVV10", "starting_structure": "a calculated one from the Materials Project"}, "ground_state": {"method": "r²SCAN+rVV10", "program": "our DFT code", "energy_above_hull_meV_per_atom": 0, "magnetic_order_without_4f_moments": "none"}, "notes_on_the_results": {"notes": ["Of the 13.5 that the ions add to the mean permittivity, 5.93 comes from the vibration at 127 cm⁻¹ (kinetic energy 56% Se and 44% Er), 4.83 from that at 67 cm⁻¹ (59% Tl and 32% Se) and 1.80 from that at 44 cm⁻¹ (61% Tl, 25% Er and 14% Se). The polar vibrations' mean frequency, weighted by what each adds and taken over inverse squares, is 75 cm⁻¹.", "The lowest optical vibration's kinetic energy is 61% Tl, 25% Er and 14% Se, and the highest one's 100% Se.", "The structure's symmetry forbids piezoelectricity.", "The remaining notes are on the crystal's structure and ground state.", "The ground state's band edges weren't searched for again with spin–orbit coupling, so its gap with that may be too wide."]}, "run_times": {"this_property": ["Our DFT code, r²SCAN+rVV10 finite-difference Γ-point phonons with their ground state (4 atoms, 196 k-points): 70 s on 16 vCPUs (Intel Xeon).", "Our DFT code, r²SCAN DFPT permittivity and Born charges with their ground state (4 atoms, 196 k-points, 256-point k-mesh for the field's response in a reduced basis, 2,376-point k-mesh for the sum of the electric susceptibility): 2.6 min on 4 vCPUs (AMD EPYC).", "Together these used 29 vCPU-minutes."]}}